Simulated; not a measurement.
{"formula": "Sc2Fe3Pt", "space_group": "P6_3/mmc", "property": "optical response and colour of a metal", "method": {"name": "r²SCAN", "program": "dft", "known_error": "In our tests on 21 metals, its reflectance near 633 nm missed the measured one by 4 percentage points in the median, but by 19 to 28 in copper, TiN and AuAl₂, and in an earlier test by 38 in VN."}, "notes": ["The spectrum is that of independent particles, without local fields or spin–orbit coupling. The free electrons' damping isn't calculated, but taken as 0.1 eV. The transitions between bands are smeared by 0.1 eV, and their lifetimes, which would smooth peaks and dips, are left out.", "A reflectance is a flat surface's at normal incidence, and the colour is that of its mirror reflection in daylight. They and ε are means over polarisations. The film is free-standing and has that mean ε, and the sunlight is AM1.5G. The sphere is far smaller than the wavelength, and a value for a range is a mean over photon energy. The dip is the lowest clear local minimum from 390 to 750 nm, and its place is only rough.", "These are the figures of the magnetic order that is given, and can change much with that order. The plasma energy and colour can be far off if the moments are false.", "The lowest plasmon is taken as the first energy at which ε₁ rises through zero with an ε₂ under 2, or under 5 if that zero is sharp. The strongest peak of energy loss can lie far higher. Over 8 eV ε₁ often grazes zero, so the plasmon can be many eV wide, and another zero could have counted. Its energy hasn't been tested against measurement.", "The remaining notes are on the crystal's structure and ground state.", "r²SCAN puts the magnetic metals Cr, Fe and Co too low in energy beside many of their compounds, so one that has been made can seem unstable, most of all where that element is among its competing phases.", "r²SCAN can give a metal moments that are too large, or that the real one lacks, and can choose the wrong order."], "values": {"unscreened_plasma_energy_of_free_electrons_eV": 3.0, "polarisation_of_plasmon_and_onset": "none, as they are those of the mean ε", "lowest_plasmon_eV": 12.29, "interband_onset_eV": null, "reflectance_percent": {"450 nm": 48, "550 nm": 51, "633 nm": 60, "650 nm": 61}, "permittivity_at_633_nm": {"ε1": -6.2, "ε2": 19}, "dip_in_reflectance": {"wavelength_nm": 440, "reflectance_percent": 48}, "interband_ε2": {"0.5 eV": 53, "0.75 eV": 67, "1 eV": 53, "1.25 eV": 37, "1.5 eV": 29, "2 eV": 18, "3 eV": 15, "5 eV": 8.2}, "plasmonic_quality_−ε1/ε2_at_633_nm": 0.33, "colour_CIELAB": {"L*": 78, "a*": 3, "b*": 4, "C*": 5}, "sunlight_absorbed_by_an_opaque_piece_percent": 39, "daylight_through_a_10_nm_film_percent": 27, "width_of_hyperbolic_range_eV": 0.0, "absorption_of_a_small_sphere_in_water_um2_per_um3": {"400 to 700 nm": 16, "700 to 1350 nm": 4.3}, "mean_interband_ε2_from_800_to_2500_nm": 48}, "structure": {"cell": {"a": 5.004, "c": 8.543}, "sites": [["Sc", "4f", "1/3", "2/3", 0.0631], ["Fe", "6h", 0.8278, 0.6556, 0.25], ["Pt", "2a", 0, 0, 0]], "relaxed_in": "r²SCAN", "starting_structure": "a calculated one from the Alexandria database"}, "ground_state": {"method": "r²SCAN", "program": "dft", "energy_above_hull_meV_per_atom": 47, "magnetic_order": "ferrimagnetic"}, "notes_on_the_results": {"notes": ["The free electrons' plasma energy is 3.00 eV (3.0 across c and 3.1 along c). The mean ε₁ first rises through zero at 0.48 eV, but with an ε₂ of 62 that is too damped to count as a plasmon. The lowest zero that is sharp, or has little loss, is the plasmon at 12.29 eV.", "The mean ε₂ of the transitions between bands is already over 1 at 0.3 eV, the lowest energy that is looked at, so no onset is given. A clear window, in which it stays under 1 just above the plasmon, is looked for only where the plasmon lies under 5 eV.", "At 633 nm, depending on the polarisation, it reflects 59% across c and 62% along c, a contrast of 3 points.", "The absorption of a small sphere of it in water has no strong, clear peak between 0.5 and 5 eV, but rises to 65 μm² per μm³ by 5 eV. The sphere's plasmon needs ε₁ near −3.5 and a small ε₂.", "From 2.73 eV to 3.03 eV, ε₁ is negative for one polarisation and positive for another. But to count as hyperbolic it has to be larger in size than ε₂ in both, and no such range is 0.05 eV wide. Within that stretch it comes nearest at 2.88 eV, where ε is 1.7 + 15i across c and −2.4 + 14i along c."]}, "run_times": {"this_property": ["r²SCAN single point with independent-particle optics (12 atoms, 600 k-points, 213 bands, k·p interpolation between the k-points, spin-polarised): 2.8 min on 16 vCPUs (Intel Xeon)."]}}